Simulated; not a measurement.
{"formula": "MnTcO4Br", "space_group": "C2/m", "property": "band gap", "method": {"name": "HSE06, without phonons or spin–orbit coupling", "program": "dft", "known_error": "In our tests on 44 magnetic insulators of 3d metals, HSE06 missed the measured gap, mostly an edge of absorption, by 0.7 eV on average, and was usually too wide."}, "notes": ["Whether the gap is direct is judged in the zone of the magnetic cell, which is twice as large as the crystal's primitive cell and folds its bands.", "The remaining notes are on the crystal's structure and ground state.", "r²SCAN+U can choose the wrong magnetic order, or give one to a crystal that really has none."], "structure": {"cell": {"a": 9.283, "b": 7.049, "c": 9.624, "beta": 119.86}, "sites": [["Mn", "4i", 0.1695, 0, 0.2086], ["Tc", "4i", 0.3662, 0, 0.663], ["O", "4i", 0.2221, 0, 0.4621], ["O", "4i", 0.4379, 0, 0.3145], ["O", "8j", 0.162, 0.3027, 0.2495], ["Br", "4i", 0.1519, 0, 0.9304]], "relaxed_in": "r²SCAN+U (U = 1.7 eV on Mn)", "starting_structure": "a calculated one from the Alexandria database"}, "values": {"band_gap_eV": 2.12, "gap_type": "indirect", "least_direct_gap_eV": 2.16, "sizes_of_the_largest_moments_within_atomic_spheres_μB": {"Mn": 4.23}}, "ground_state": {"method": "r²SCAN+U", "program": "dft", "energy_above_hull_meV_per_atom": 12, "band_gap_eV": 1.46, "magnetic_order": "antiferromagnetic"}, "run_times": {"this_property": ["HSE06 single point with band energies (28 atoms, 18 k-points, bands at 9 k-points, spin-polarised): 81 s on 32 vCPUs (Intel Xeon)."]}}